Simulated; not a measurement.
{"formula": "TaNb4Si3", "space_group": "I4/mcm", "property": "electric field gradients and quadrupole couplings", "method": {"name": "r²SCAN", "program": "dft", "known_error": "In our tests on 74 crystals, 83 quadrupole couplings of various elements lay typically 10% from the measured ones, and within 25% four times in five, though small ones can be far off."}, "notes": ["The gradients are for atoms at rest. Vzz is the tensor's principal value of largest size. A coupling is the size of eQVzz/h, for the isotope's tabulated quadrupole moment Q (Stone, IAEA, INDC(NDS)-0833, 2021). A site's number counts its element's sites in the structure's order.", "Spin–orbit coupling is left out, which can move the gradients at and beside Ta. In our tests it moved some heavy elements' by next to nothing, and Bi's in Bi₂Se₃ by over half."], "caution": "Some of these results are doubtful; see the notes after them.", "structure": {"cell": {"a": 10.019, "c": 5.095}, "sites": [["Ta", "4b", 0, 0.5, 0.25], ["Nb", "16k", 0.076, 0.2197, 0], ["Si", "4a", 0, 0, 0.25], ["Si", "8h", 0.1639, 0.6639, 0]], "relaxed_in": "r²SCAN", "starting_structure": "a calculated one from the Alexandria database"}, "values": {"sites": {"Ta": {"Vzz_1e21_V_per_m2": -5.7, "asymmetry": 0.0, "isotope": "181Ta", "quadrupole_coupling_size_MHz": 437, "highest_NQR_line_MHz": 93.7}, "Nb": {"Vzz_1e21_V_per_m2": -0.8, "asymmetry": 0.11, "Vzz_axis": "at right angles to c (towards a neighbouring Nb)", "isotope": "93Nb", "quadrupole_coupling_size_MHz": 6.19, "highest_NQR_line_MHz": 1.03}, "Si1": {"Vzz_1e21_V_per_m2": 3.79, "asymmetry": 0.0}, "Si2": {"Vzz_1e21_V_per_m2": 3.38, "asymmetry": 0.39}}}, "ground_state": {"method": "r²SCAN", "program": "dft", "energy_above_hull_meV_per_atom": 53, "magnetic_order": "none"}, "notes_on_the_results": {"notes": ["Among the atoms of Nb, Vzz lies along 4 different directions.", "By Löwdin's projections, Nb's d orbitals hold 4.40 electrons, and dxy + dx²−y² − (dxz + dyz)/2 − dz² is −0.06, with z along the axis of Vzz. These counts move charge from anions to cations, so they compare only between sites with like neighbours, and to about 0.03 electron. A positive imbalance makes Vzz more positive, but uneven p orbitals, which aren't counted, often outweigh it.", "At Ta, Si1 and Si2, a coarser mesh of k-points may change the gradient by up to a quarter, or by 0.04 × 10²¹ V/m² where it is small.", "The remaining notes are on the crystal's structure and ground state.", "The crystal lies 53 meV per atom above another structure of this formula, one from our own calculations in space group I4/mcm too but with its atoms arranged differently."]}, "run_times": {"this_property": ["r²SCAN single point with electric field gradients (16 atoms, 1,029 k-points): 13 s on 16 vCPUs (AMD EPYC).", "r²SCAN single point with electric field gradients (16 atoms, 360 k-points): 16 s on 4 vCPUs (AMD EPYC).", "r²SCAN single point (16 atoms, 360 k-points): 24 s on 4 vCPUs (AMD EPYC).", "Together these used 6.1 vCPU-minutes."]}}